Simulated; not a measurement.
{"formula": "TaZn2Ga", "space_group": "P4/mmm", "property": "electric field gradients and quadrupole couplings", "method": {"name": "r²SCAN", "program": "dft", "known_error": "In our tests on 74 crystals, 83 quadrupole couplings of various elements lay typically 10% from the measured ones, and within 25% four times in five, though small ones can be far off."}, "notes": ["The gradients are for atoms at rest. Vzz is the tensor's principal value of largest size. A coupling is the size of eQVzz/h, for the isotope's tabulated quadrupole moment Q (Stone, IAEA, INDC(NDS)-0833, 2021).", "Spin–orbit coupling is left out, which can move the gradients at and beside Ta. In our tests it moved some heavy elements' by next to nothing, and Bi's in Bi₂Se₃ by over half."], "caution": "Some of these results are doubtful; see the notes after them.", "values": {"sites": {"Ta": {"Vzz_1e21_V_per_m2": -3.58, "asymmetry": 0.0, "isotope": "181Ta", "quadrupole_coupling_size_MHz": 275, "highest_NQR_line_MHz": 58.8}, "Zn": {"Vzz_1e21_V_per_m2": 6.4, "asymmetry": 0.4, "isotope": "67Zn", "quadrupole_coupling_size_MHz": 18.9, "highest_NQR_line_MHz": 5.5}, "Ga": {"Vzz_1e21_V_per_m2": 10.2, "asymmetry": 0.0, "Vzz_axis": "along c", "isotope": "69Ga", "quadrupole_coupling_size_MHz": 42.2, "highest_NQR_line_MHz": 21.1}}}, "structure": {"cell": {"a": 3.868, "c": 3.969}, "sites": [["Ta", "1a", 0, 0, 0], ["Zn", "2e", 0, 0.5, 0.5], ["Ga", "1c", 0.5, 0.5, 0]], "relaxed_in": "r²SCAN", "starting_structure": "a calculated one from the Open Quantum Materials Database"}, "ground_state": {"method": "r²SCAN", "program": "dft", "energy_above_hull_meV_per_atom": 0, "magnetic_order": "none"}, "notes_on_the_results": {"notes": ["By Löwdin's projections, Ga's p orbital along the axis of Vzz holds 0.92 electrons, and the two across it 1.01 each on average. These counts move charge from anions to cations, so they compare only between sites with like neighbours, and to about 0.03 electron. In our tests an imbalance of under 0.2 electron followed the gradient poorly.", "At Ta and Zn, a coarser mesh of k-points may change the gradient by up to a quarter, or by 0.04 × 10²¹ V/m² where it is small."]}, "run_times": {"this_property": ["r²SCAN single point with electric field gradients (4 atoms, 16,758 k-points): 17 s on 16 vCPUs (AMD EPYC).", "r²SCAN single point with electric field gradients (4 atoms, 6,300 k-points): 24 s on 4 vCPUs (AMD EPYC).", "r²SCAN single point (4 atoms, 3,528 k-points): 18 s on 4 vCPUs (AMD EPYC).", "Together these used 7.3 vCPU-minutes."]}}